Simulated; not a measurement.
{"formula": "AuCl3", "space_group": "P2_1/c", "property": "relaxed structure and ground state", "method": {"name": "RPBE", "program": "dft", "in_general": "The crystal is relaxed with density functional theory in a plane-wave PAW code, using RPBE, a GGA functional, with spin. DFT starts from a learned potential's guess (PET-MAD or PET-OMat) where that lies near the starting structure, and from the starting structure too where the guess goes far. A few collinear magnetic orders are tried wherever a moment survives, and the relaxation keeps the starting symmetry unless such an order lowers it. All this is at 0 K, for perfectly ordered crystals, without zero-point energy, spin–orbit coupling, a Hubbard U or long-range dispersion forces."}, "caution": "Some of these results are doubtful; see the notes after them.", "values": {"volume_Å3_per_atom": 44.71, "density_g_per_cm3": 2.82, "formation_energy_eV_per_atom": -0.328, "band_gap_eV": 1.46, "least_direct_gap_eV": 1.46, "magnetic_order": "none"}, "structure": {"cell": {"a": 7.765, "b": 12.922, "c": 8.067, "beta": 117.9}, "sites": [["Au", "4e", 0.0284, 0.0818, 0.1867], ["Cl", "4e", 0.1816, 0.6514, 0.2185], ["Cl", "4e", 0.2327, 0.0035, 0.0733], ["Cl", "4e", 0.2891, 0.1593, 0.4286]], "relaxed_in": "RPBE", "starting_structure": "a measured one from the Crystallography Open Database", "before_relaxation": {"space_group": "P2_1/c", "cell": {"a": 6.57, "b": 11.04, "c": 6.44, "beta": 113.3}, "sites": [["Au", "4e", 0.0415, 0.0868, 0.2337], ["Cl", "4e", 0.18, 0.662, 0.105], ["Cl", "4e", 0.258, 0.003, 0.059], ["Cl", "4e", 0.335, 0.169, 0.509]]}}, "measured": ["Measured at an unlisted temperature: a = 6.570 Å, b = 11.040 Å, c = 6.440 Å and β = 113.30° (Clark et al., Acta Crystallographica, 1958; COD 2310075). The relaxed volume is 66.7% larger. In the measured cell, the relaxed fractional coordinates put the farthest atom 0.74 Å from its measured place. One Au atom's 4 nearest Cl in the measured crystal lie at a mean of 2.29 Å, and in the relaxed one the same atoms lie at a mean of 2.34 Å. Either the calculation or the measurement may be at fault, since published coordinates are often much less sure than the cell."], "notes_on_the_results": {"notes": ["Relaxed AuCl₃: space group P2_1/c, 16 atoms in the primitive cell, 44.71 Å³ per atom, 2.82 g/cm³", "Neighbours: Au has 4 Cl (2 at 2.28 and 2 at 2.40 Å) [AuCl₄ square, angles 85 to 92°]. Cl1 has 1 Au at 2.28 Å. Cl2 has 2 Au at 2.40 Å (95° apart). Cl3 has 1 Au at 2.28 Å. The shortest Au–Au distance is 3.54 Å.", "The strongest bonds, judged by their lengths, form separate Au₂Cl₆ groups, and the shortest contact between those is Cl–Cl at 4.47 Å.", "DFT ends in this structure both from the starting structure and from a learned potential's guess.", "Formation energy: −0.328 eV per atom, from fcc Au (space group Fm-3m) and Cl₂ molecules.", "Magnetism: no moments survive from a start with parallel spins.", "Band gap (RPBE): 1.46 eV, direct, at Γ. The valence bands are as high at the zone-boundary point k = (0.5, 0, 0), to within 0.01 eV. Here k is in the reciprocal axes of the conventional cell."], "on_the_method": {"caveats": ["Its layers, chains or molecules are all but unbound in this functional, so its volume probably depends on where the relaxation stopped."]}}, "run_times": {"this_calculation": ["RPBE single point, 2 runs (16 atoms, spin-polarised): 12 s (20 k-points) and 15 s (24 k-points) on 4 vCPUs (AMD EPYC).", "RPBE relaxation, 3 runs (16 atoms): from 10 s (12 k-points, 2 steps) to 68 s (20 k-points, 19 steps) on 4 vCPUs (AMD EPYC), summing to 1.9 min.", "RPBE relaxation, 2 runs (16 atoms, 2 steps): 9 s (18 k-points) and 15 s (60 k-points) on 16 vCPUs (Intel Xeon).", "RPBE single point with band energies, 2 runs (16 atoms, 18 k-points): 8 s (bands at 30 k-points) and 10 s (bands at 69 k-points) on 16 vCPUs (AMD EPYC).", "Together these used 21 vCPU-minutes."]}}